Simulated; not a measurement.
{"title": "Infrared bands before and after a step. Ligand's swap with surface hydrogen, on Ge(100)-(2×1), with one H on each dimer atom: SiMe₃(NMe₂) swaps NMe₂ for the hydrogen of Ge–H", "sort": "ligand's swap with surface hydrogen", "process": "Steps of this sort occur in area-selective deposition. These molecules and this surface are one of many combinations that were calculated for comparison, and need not be a working process.", "equation": "Ge–H* + SiMe₃(NMe₂) → Ge–NMe₂* + SiHMe₃", "notation": "A star marks what is bound to the surface. Me is methyl and NMe₂ is dimethylamido.", "surface": "Ge(100)-(2×1), with one H on each dimer atom", "molecules": ["SiMe₃(NMe₂), (dimethylamino)trimethylsilane (DMATMS)"], "series": [{"series": "on several surfaces: SiMe₃(NMe₂) swaps NMe₂ for the hydrogen of X–H", "what_changes": "the surface", "here": "Ge(100)-(2×1), with one H on each dimer atom"}, {"series": "on Ge(100)-(2×1), with one H on each dimer atom: a precursor of Si swaps NMe₂ for the hydrogen of Ge–H", "what_changes": "the rest of the precursor", "here": "SiMe₃(NMe₂)"}], "method": {"structures": "The slab was cut from the bulk crystal, with 7 atomic layers and an H-capped back. The lowest 2 layers and their H are held. The cell has r²SCAN+rVV10's own lattice constants. A learned potential (or in a few steps a rule) proposed the step's product, and r²SCAN+rVV10 in our DFT code relaxed it and the surface before the step. Lower forms may exist. The periodic cell is 11.31 by 11.31 Å at 90°, with about 10 Å of vacuum along z. For this record each method relaxed all but the 32 held atoms again, in that same cell, by our quasi-Newton optimiser on VASP's forces, to 0.015 eV/Å unless a doubt says otherwise.", "dft": "Plane-wave PAW DFT in VASP 6.6.1, with a cutoff of 520 eV, a 2×2 mesh of k-points shifted from Γ by 0.5 and 0.5 of a step, Gaussian smearing of 0.01 eV, a dipole correction, and no spin unless a note says so. The slab's Ge has no semicore shells, but for some or all of the atoms that move. A value is r²SCAN+rVV10's unless it names another method.", "vibrations": "Each method's force constants are from central differences of its forces, at ±0.03 Å, or ±0.015 Å for an H on C, N, O, F or another H. Only the atoms whose positions are listed move: the added and the reacting groups, some other groups whose bond to H the step stretches, shortens or turns, and some of the atoms that hold them. The others are held in place, and atoms that a translation of the slab relates share their constants.", "bands": "A band gathers nearby modes with one assignment, and gives their summed intensity and their mean wavenumber, weighted by the intensities of r²SCAN+rVV10's modes. Another method's modes, and those with every moving H replaced by D, are matched by overlap, and left out where that is poor. Modes under 300 cm⁻¹ aren't given, nor the slab's own, nor most that are dark because like groups move out of phase. A band's coupling is the kinetic energy that the held neighbours would have as free masses, as a share of its own. It's stated from 4%, where the band is less sure, and the band is left out from 8%, or from 30% for a ligand's own motion. Some that are given still lie among the slab's own phonons, and would mix with them.", "assignments": "Our code makes the assignments, by each bond's share of the potential energy and the bends' kinetic energies. Shares are rough for bends, and for bonds in a ring or a bridge, so a name with a share under half is unsure too. “On” lists a group's bonded neighbours, and a dash says nothing of a bond's order. Symmetric and antisymmetric compare a bridge's bonds to like atoms, and otherwise the like bonds of the atom that is named first. A skeletal bend changes the directions of the named atom's bonds to heavy atoms. Its share is scaled down above 1100 cm⁻¹, where such motion is mostly recoil. A force constant is the Cartesian one between the bond's two atoms, along the bond, and not a valence one.", "intensities": "An intensity is the usual double-harmonic one, per mole of cells, for only the named directions of the field. The normal one is from the slope of the whole cell's dipole, so it includes the slab's screening, and is that for a field in the vacuum. That slope is found from the forces in fields of ±0.1 V/Å. The in-plane one sums both directions, from PBEsol's Born charges by perturbation theory, with no dipole correction. These are rough on so few k-points, and what their sum misses zero by is taken off the slab's own heavy atoms. ", "anharmonicity": "“With anharmonicity” is an estimate for stretches of H, which takes each bond as a Morse oscillator whose exponent is from DFT's forces at ±0.06 Å, with one exponent for all of a carbon's H. It's rough for hydrogen-bonded groups."}, "known_errors": ["Against 31 measured bands of groups on semiconductors, r²SCAN+rVV10's wavenumbers (with anharmonicity for stretches of H, and otherwise harmonic) are a median 0.6% off, or 12 cm⁻¹, with 12 too high. 30 are within 6%, and the worst is 7% off. Of 23 differences of 20 cm⁻¹ or more between like bands, 23 have the right sign, and their median error is 30%. That passed our marks, which were a median of 2.5%, nine in ten within 6%, four signs in five, and differences to 50%.", "Intensities weren't checked on surfaces. In 21 measured bands of 8 small gases, r²SCAN+rVV10's are a median 18% off, and lie between 0.7 and 1.6 times the measured ones, which are themselves unsure by 10 to 20%.", "On 10 structures, letting one more shell of atoms move moved the bands above 1200 cm⁻¹ by a median of under 0.1% (at most 0.9%), and moved or split the lower ones by a median 0.7% (at most 7.4%). The former's intensities of over 10 km/mol changed by a median of under 1% (at most 87%).", "On 10 structures, a cutoff of 800 eV with finer grids (or on a metal a finer k-mesh and semicore shells) moved the bands above 1200 cm⁻¹ by a median 0.4% (at most 0.9%), and moved or split the lower ones by a median 0.2% (at most 2.1%). The former's intensities of over 10 km/mol changed by a median 3% (at most 25%).", "Wavenumbers are unscaled, and are for this one structure at rest, with its periodic images moving in phase. Overtones, Fermi resonances, line widths, temperature, other conformers and sites, and coupling to groups that are held are all left out."], "before_the_step": {"moving_atoms": "GeH", "modes_given": "3 of 6", "bands": [{"assignment": "Ge–H stretch of GeH on three Ge", "at": "Ge50", "modes": 1, "harmonic_per_cm": {"r²SCAN+rVV10": 2057, "rev-vdW-DF2": 1965, "PBEsol": 1997}, "with_anharmonicity_per_cm": 1976, "harmonic_with_D_per_cm": 1464, "bond_Å": {"r²SCAN+rVV10": 1.541, "rev-vdW-DF2": 1.557, "PBEsol": 1.549}, "force_constant_eV_per_Å2": 15.0}, {"assignment": "bend of GeH on three Ge", "at": "Ge50", "modes": 2, "harmonic_per_cm": {"r²SCAN+rVV10": 555, "rev-vdW-DF2": 516, "PBEsol": 527}, "range_per_cm": [552, 557], "harmonic_with_D_per_cm": 396, "normal_intensity_km_per_mol": {"r²SCAN+rVV10": 0.3, "rev-vdW-DF2": 0.3, "PBEsol": 0.2}}], "agreement": "rev-vdW-DF2's wavenumbers lie a mean 5.7% below r²SCAN+rVV10's. PBEsol's wavenumbers lie a mean 4.0% below r²SCAN+rVV10's.", "positions_Å": "Ge50 9.02 7.95 14.04; H74 8.64 8.33 15.48"}, "after_the_step": {"moving_atoms": "GeC₂H₆N", "modes_given": "20 of 30", "bands": [{"assignment": "antisymmetric C–H stretch of CH₃ on N", "at": "C94 C96", "modes": 2, "harmonic_per_cm": {"r²SCAN+rVV10": 3066, "rev-vdW-DF2": 2982, "PBEsol": 2996}, "range_per_cm": [3054, 3079], "by_field_per_cm": {"normal": 3060, "in_plane": 3070}, "with_anharmonicity_per_cm": 2936, "harmonic_with_D_per_cm": 2271, "normal_intensity_km_per_mol": {"r²SCAN+rVV10": 12, "rev-vdW-DF2": 9.2, "PBEsol": 8.4}, "in_plane_intensity_km_per_mol": {"PBEsol": 18}, "bond_Å": {"r²SCAN+rVV10": 1.095, "rev-vdW-DF2": 1.104, "PBEsol": 1.105}, "force_constant_eV_per_Å2": 29.1}, {"assignment": "C–H stretch of CH₃ on N", "at": "C94 C96", "modes": 2, "harmonic_per_cm": {"r²SCAN+rVV10": 3008, "rev-vdW-DF2": 2923, "PBEsol": 2936}, "range_per_cm": [3005, 3015], "with_anharmonicity_per_cm": 2878, "harmonic_with_D_per_cm": 2215, "normal_intensity_km_per_mol": {"r²SCAN+rVV10": 31, "rev-vdW-DF2": 33, "PBEsol": 27}, "in_plane_intensity_km_per_mol": {"PBEsol": 58}, "bond_Å": {"r²SCAN+rVV10": 1.097, "rev-vdW-DF2": 1.106, "PBEsol": 1.108}, "force_constant_eV_per_Å2": 28.5}, {"assignment": "C–H stretch of CH₃ on N", "at": "C94 C96", "modes": 2, "harmonic_per_cm": {"r²SCAN+rVV10": 2908, "rev-vdW-DF2": 2829, "PBEsol": 2844}, "range_per_cm": [2897, 2929], "by_field_per_cm": {"normal": 2929, "in_plane": 2907}, "with_anharmonicity_per_cm": 2777, "harmonic_with_D_per_cm": 2097, "normal_intensity_km_per_mol": {"r²SCAN+rVV10": 11, "rev-vdW-DF2": 12, "PBEsol": 13}, "bond_Å": {"r²SCAN+rVV10": 1.104, "rev-vdW-DF2": 1.113, "PBEsol": 1.114}, "force_constant_eV_per_Å2": 26.7}, {"assignment": "antisymmetric deformation of CH₃ on N", "at": "C94 C96", "modes": 4, "harmonic_per_cm": {"r²SCAN+rVV10": 1473, "rev-vdW-DF2": 1429, "PBEsol": 1406}, "range_per_cm": [1456, 1496], "harmonic_with_D_per_cm": 1061, "normal_intensity_km_per_mol": {"r²SCAN+rVV10": 5.6, "rev-vdW-DF2": 5.0, "PBEsol": 6.5}, "in_plane_intensity_km_per_mol": {"PBEsol": 85}}, {"assignment": "umbrella of CH₃ on N", "at": "C94 C96", "modes": 2, "harmonic_per_cm": {"r²SCAN+rVV10": 1435, "rev-vdW-DF2": 1397, "PBEsol": 1371}, "range_per_cm": [1418, 1445], "normal_intensity_km_per_mol": {"r²SCAN+rVV10": 2.8, "rev-vdW-DF2": 3.1, "PBEsol": 2.3}, "in_plane_intensity_km_per_mol": {"PBEsol": 17}}, {"assignment": "rock of CH₃ on N", "at": "C94 C96", "share_percent": 73, "modes": 1, "harmonic_per_cm": {"r²SCAN+rVV10": 1252, "rev-vdW-DF2": 1214, "PBEsol": 1206}, "normal_intensity_km_per_mol": {"r²SCAN+rVV10": 0.9, "rev-vdW-DF2": 0.9, "PBEsol": 1.2}, "in_plane_intensity_km_per_mol": {"PBEsol": 4.4}}, {"assignment": "antisymmetric N–C stretch of CH₃ on N", "at": "C94 C96", "share_percent": 72, "modes": 1, "harmonic_per_cm": {"r²SCAN+rVV10": 1180, "rev-vdW-DF2": 1156, "PBEsol": 1187}, "harmonic_with_D_per_cm": 1170, "normal_intensity_km_per_mol": {"r²SCAN+rVV10": 2.8, "rev-vdW-DF2": 2.7, "PBEsol": 2.6}, "in_plane_intensity_km_per_mol": {"PBEsol": 190}, "bond_Å": {"r²SCAN+rVV10": 1.453, "rev-vdW-DF2": 1.457, "PBEsol": 1.447}, "force_constant_eV_per_Å2": 20.1}, {"assignment": "rock of CH₃ on N", "at": "C94 C96", "modes": 1, "harmonic_per_cm": {"r²SCAN+rVV10": 1149, "rev-vdW-DF2": 1111, "PBEsol": 1097}, "harmonic_with_D_per_cm": 924, "normal_intensity_km_per_mol": {"r²SCAN+rVV10": 1.3, "rev-vdW-DF2": 1.5, "PBEsol": 1.6}, "in_plane_intensity_km_per_mol": {"PBEsol": 55}}, {"assignment": "rock of CH₃ on N", "at": "C94 C96", "share_percent": 65, "mixed_with": "antisymmetric N–C stretch of CH₃ on N (28%)", "modes": 1, "harmonic_per_cm": {"r²SCAN+rVV10": 1068, "rev-vdW-DF2": 1036, "PBEsol": 1029}, "harmonic_with_D_per_cm": 829, "normal_intensity_km_per_mol": {"r²SCAN+rVV10": 0.6, "rev-vdW-DF2": 0.4, "PBEsol": 0.1}, "in_plane_intensity_km_per_mol": {"PBEsol": 1.3}}, {"assignment": "symmetric N–C stretch of CH₃ on N", "at": "C94 C96", "share_percent": 80, "modes": 1, "harmonic_per_cm": {"r²SCAN+rVV10": 951, "rev-vdW-DF2": 927, "PBEsol": 949}, "harmonic_with_D_per_cm": 825, "normal_intensity_km_per_mol": {"r²SCAN+rVV10": 19, "rev-vdW-DF2": 18, "PBEsol": 17}, "in_plane_intensity_km_per_mol": {"PBEsol": 92}, "bond_Å": {"r²SCAN+rVV10": 1.453, "rev-vdW-DF2": 1.457, "PBEsol": 1.448}, "force_constant_eV_per_Å2": 20.1}, {"assignment": "Ge–N stretch of N on two C and Ge", "at": "N95", "share_percent": 61, "mixed_with": "symmetric N–C stretch of CH₃ on N (15%)", "modes": 1, "harmonic_per_cm": {"r²SCAN+rVV10": 564, "rev-vdW-DF2": 540, "PBEsol": 545}, "harmonic_with_D_per_cm": 515, "bond_Å": {"r²SCAN+rVV10": 1.862, "rev-vdW-DF2": 1.873, "PBEsol": 1.858}, "force_constant_eV_per_Å2": 14.6}, {"assignment": "skeletal bend at N on two C and Ge", "at": "N95", "share_percent": 38, "mixed_with": "Ge–N stretch of N on two C and Ge (22%); skeletal bend at Ge on three Ge and N (16%)", "modes": 1, "harmonic_per_cm": {"r²SCAN+rVV10": 358, "rev-vdW-DF2": 337, "PBEsol": 326}, "harmonic_with_D_per_cm": 312}, {"assignment": "skeletal bend at Ge on three Ge and N", "at": "Ge50", "share_percent": 28, "mixed_with": "torsion of CH₃ on N (24%); motion of the slab's own bonds (22%)", "modes": 1, "harmonic_per_cm": {"r²SCAN+rVV10": 310, "rev-vdW-DF2": 294, "PBEsol": 288}, "harmonic_with_D_per_cm": 282, "normal_intensity_km_per_mol": {"r²SCAN+rVV10": 0.0, "rev-vdW-DF2": 0.0, "PBEsol": 0.0}}], "agreement": "rev-vdW-DF2's wavenumbers lie a mean 3.3% below r²SCAN+rVV10's, and it agrees on the order of 14 of 14 pairs of bands 20 to 200 cm⁻¹ apart. PBEsol's wavenumbers lie a mean 3.6% below r²SCAN+rVV10's, and it agrees on the order of 14 of 14 pairs of bands 20 to 200 cm⁻¹ apart.", "positions_Å": "Ge50 9.02 7.88 14.04; C94 7.35 9.14 15.87; N95 8.47 8.22 15.78; C96 9.52 8.58 16.72; H97 6.54 8.83 15.19; H98 7.62 10.18 15.61; H99 6.94 9.14 16.89; H100 10.37 7.90 16.62; H101 9.14 8.49 17.75; H102 9.88 9.61 16.59"}, "difference_spectrum": {"about": "r²SCAN+rVV10's harmonic spectrum of the moving groups alone, after the step less before, for a field along the normal, with Gaussian lines 20 cm⁻¹ wide at half height. These are its largest peaks above 1010 cm⁻¹ that come from the bands given, each as the km/mol of one line of the same height. A band that only shifts makes a loss beside a gain, though one of the two can be too low or too weak to be listed. Gases aren't included. Nor are any groups that were held, whose intensities can change by as much or more, as an adsorbate screens or turns them.", "peaks": [{"per_cm": 3077, "gain": 2.8, "mostly": "antisymmetric C–H stretch of CH₃ on N"}, {"per_cm": 3054, "gain": 9.1, "mostly": "antisymmetric C–H stretch of CH₃ on N"}, {"per_cm": 3012, "gain": 27, "mostly": "C–H stretch of CH₃ on N"}, {"per_cm": 2929, "gain": 11, "mostly": "C–H stretch of CH₃ on N"}, {"per_cm": 2057, "mostly": "Ge–H stretch of GeH on three Ge"}, {"per_cm": 1471, "gain": 5.3, "mostly": "antisymmetric deformation of CH₃ on N"}, {"per_cm": 1447, "gain": 2.0, "mostly": "umbrella of CH₃ on N"}, {"per_cm": 1180, "gain": 2.8, "mostly": "antisymmetric N–C stretch of CH₃ on N"}, {"per_cm": 1149, "gain": 1.3, "mostly": "rock of CH₃ on N"}], "held_groups": "By PBEsol's forces in fields of ±0.1 V/Å, and with each bond as a local mode, the held bonds' stretches' summed normal intensity goes from 176 to 152 km/mol for 7 Ge–H."}, "run_times": ["r²SCAN+rVV10 relaxation in VASP, after a rough warm-up in PBEsol, 2 runs (80 to 88 atoms): 676 to 1,257 s each on 32 vCPUs (AMD EPYC).", "r²SCAN+rVV10 force constants and dipole derivatives by finite differences in VASP, after a rough warm-up in PBEsol, 4 runs (80 to 88 atoms): 2,511 to 5,592 s each on 32 vCPUs (AMD EPYC).", "r²SCAN+rVV10 forces in two fields along the normal in VASP, after a rough warm-up in PBEsol, 2 runs (80 to 88 atoms): 510 to 815 s each on 32 vCPUs (AMD EPYC).", "rev-vdW-DF2 relaxation in VASP, after a rough warm-up in PBEsol, 2 runs (80 to 88 atoms): 1,325 to 1,662 s each on 16 vCPUs (AMD EPYC, Intel Xeon).", "rev-vdW-DF2 force constants and dipole derivatives by finite differences in VASP, after a rough warm-up in PBEsol, 3 runs (80 to 88 atoms): 2,074 to 7,605 s each on 16 vCPUs (AMD EPYC, Intel Xeon).", "rev-vdW-DF2 forces in two fields along the normal in VASP, after a rough warm-up in PBEsol, 2 runs (80 to 88 atoms): 441 to 850 s each on 16 vCPUs (AMD EPYC).", "PBEsol relaxation in VASP, after a rough warm-up in PBEsol, 2 runs (80 to 88 atoms): 273 to 632 s each on 16 vCPUs (AMD EPYC, Intel Xeon).", "PBEsol force constants and dipole derivatives by finite differences in VASP, after a rough warm-up in PBEsol, 3 runs (80 to 88 atoms): 1,190 to 4,632 s each on 16 vCPUs (AMD EPYC, Intel Xeon).", "PBEsol Born charges by perturbation theory in VASP, after a rough warm-up in PBEsol, 2 runs (80 to 88 atoms): 2,596 to 2,648 s each on 16 vCPUs (AMD EPYC).", "PBEsol forces in two fields along the normal in VASP, after a rough warm-up in PBEsol, 2 runs (80 to 88 atoms): 451 to 541 s each on 16 vCPUs (AMD EPYC)."]}